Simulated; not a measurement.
{"material": "P4/nmm ZrSiS(001) on Fd-3m LaRh₂(100)", "family": "joints between two conductors", "design": {"substrate": "LaRh2", "film": "ZrSiS", "fit": 1}, "method": "One abrupt interface between two stoichiometric slabs in vacuum, at 0 K, with the film strained to the substrate. Indices are on the axes of each space group's standard setting. Each crystal was relaxed beforehand in r²SCAN+rVV10 in VASP. The learned potential PET-MAD ranked its faces and endings, and with D3 chose the arrangement, and but for magnetic metals and some other magnets set the film's thinning and inner displacements and each slab's far face, which DFT holds as they are. r²SCAN+rVV10 in our DFT code (PAW, 480 eV, dipole correction) relaxed up to 6 Å on each side of the interface, and the same atoms of each slab alone, for up to three pairs of endings. The values are those of the pair with the highest work of separation less the cost of its two cuts, which is the potential's less what the bare slabs gain in DFT.", "check_against_measurements": {"summary": "The works were compared with published values for 30 pairs. The 6 pairs of solid elements, whose values rest on estimated surface energies, were 0.27 J/m² off (root mean square), but the 24 of a metal on a carbide, nitride or boride, mostly measured as liquid drops and then raised by 28% (the median by which the solid metals' calculated surface energies exceed their liquids' measured surface tensions), were 1.3 J/m² too high on average, and their differences hardly beat predicting none (1.15 against 1.26 J/m²). The work functions of 41 faces, nearly all of elements, were 0.31 eV off, and 0.11 eV too low on average. Works between other compounds, and the distance, are unchecked. About a fifth of the library was added after this comparison: most of its magnets, ordered alloys and semimetals, every crystal of over 24 atoms, and those with Pr, Nd or a noble gas.", "properties": {"work of separation": {"bar": "missed, with an error in a change of 1.18 J/m², against a bar of 0.45 and 1.44 for predicting no change", "least_change_taken_as_resolved": "1.45 J/m²"}, "contact potential": {"bar": "missed, with an error in a change of 0.41 eV, against a bar of 0.30 and 0.82 for predicting no change", "least_change_taken_as_resolved": "0.45 eV"}}}, "warnings": ["Nothing tests how far the two crystals would react in time, or whether this interface could be grown. Other faces, endings or oxygen contents can give very different values."], "caution": "Some of these results are doubtful; see the notes after them.", "substrate": {"formula": "LaRh2", "space_group": "Fd-3m", "lattice_lengths_A": [7.628, 7.628, 7.628], "face": "(100)", "cells_in_the_ending": 1, "outer_planes_before_relaxing": "Rh₂, La at 1.0 Å, Rh₂ at 1.9 Å, La at 2.9 Å", "on_the_relaxed_bare_face": "each element's outermost atom lies at a depth of 0.0 Å for Rh and 0.3 Å for La", "bare_work_function_eV": 3.95}, "film": {"formula": "ZrSiS", "space_group": "P4/nmm", "lattice_lengths_A": [3.544, 3.544, 8.116], "face": "(001)", "cells_in_the_ending": 1, "outer_planes_before_relaxing": "S, Zr at 0.9 Å", "on_the_relaxed_bare_face": "each element's outermost atom lies at a depth of 0.0 Å for S, 1.0 Å for Zr and 3.2 Å for Si", "note": "The lattice lengths are the unstrained crystal's, and the bare levels the strained film's.", "bare_work_function_eV": 4.81}, "fit": "5 cells of ZrSiS(001) on 2 of LaRh₂(100), with [2-10] along [001], in 58.2 Å² and 102 atoms; the film is strained by −3.7% and −3.7% in the plane and +4.1% along its normal", "values": {"work_of_separation_J_per_m2": 1.84, "shortest_distance_across_A": 2.32, "contact_potential_eV": 0.86}, "standard_errors": {}, "definitions": {"work_of_separation_J_per_m2": "The energy to part the interface into two relaxed slabs, with the film still strained.", "shortest_distance_across_A": "The shortest distance between an atom of the substrate and one of the film.", "contact_potential_eV": "The film's work function less the substrate's, on the bare faces that join."}, "search": ["the learned potential PET-MAD, with D3's dispersion, relaxed 30 placings of 3 pairs of endings, and has a work of separation of 1.96 J/m² for this one", "LaRh₂ ends, before relaxing and in one cell of its face, in Rh₂, La at 1.0 Å, Rh₂ at 1.9 Å, La at 2.9 Å", "ZrSiS ends, before relaxing and in one cell of its face, in S, Zr at 0.9 Å"], "other_endings": ["in the same DFT with LaRh₂ ending in Rh, La at 1.0 Å, Rh₂ at 1.9 Å, La at 2.9 Å (the cut goes through a plane of Rh₂, and leaves it partly filled, with Rh), which ranks 0.37 J/m² behind: contact potential +1.55 eV and work of separation 1.57 J/m², with a bare work function of 3.26 eV for LaRh₂ and S–Rh nearest across (its joined cell's furthest atom, of La, moved 0.28 Å)", "in the same DFT with LaRh₂ ending in La, Rh₂ at 1.0 Å, La at 1.9 Å, Rh₂ at 2.9 Å, which ranks 0.80 J/m² behind: contact potential +2.23 eV and work of separation 0.96 J/m², with a bare work function of 2.58 eV for LaRh₂ and S–Rh nearest across (its joined cell's furthest atom, of La, moved 0.64 Å)"], "bonding": "shortest distance across 2.32 Å (S–Rh, the film's atom first); contacts within 1.17 times their covalent radii and 0.7 Å of both atoms' shortest: S–Rh 10.3 per nm² at 2.32–2.55 Å, S–La 5.2 per nm² at 2.91–3.12 Å", "structure": {"cell_A": [[5.394, 5.394, 0.0], [-5.394, 5.394, 0.0], [0.0, 0.0, 43.2]], "symbols": "La Rh Rh La Rh Rh La Rh Rh La Rh Rh La Rh Rh La Rh Rh La Rh Rh La Rh Rh La Rh Rh La Rh Rh La Rh Rh La Rh Rh La Rh Rh La Rh Rh S Zr Si Si Zr S S Zr Si Si Zr S S Zr Si Si Zr S S Zr Si Si Zr S S Zr Si Si Zr S S Zr Si Si Zr S S Zr Si Si Zr S S Zr Si Si Zr S S Zr Si Si Zr S S Zr Si Si Zr S", "substrate_atoms": 42, "positions_from_the_learned_potential_A": [[-0.01, 2.68, 7.16], [-2.7, 6.67, 8.04], [2.7, 4.1, 8.03], [-0.0, 10.78, 9.03], [1.35, 2.69, 9.85], [-1.35, 8.08, 9.85], [-2.7, 5.39, 10.88], [0.0, 4.04, 11.78], [0.0, 1.35, 11.78], [2.7, 2.7, 12.74], [-1.35, 5.39, 13.7], [-4.05, 5.39, 13.7], [0.01, 2.73, 14.69], [-2.67, 6.73, 15.61], [2.69, 4.06, 15.63], [-0.01, 0.06, 16.58], [1.36, 2.64, 17.5], [-1.35, 8.11, 17.49], [-2.7, 5.42, 18.7], [0.05, 4.08, 19.22], [-0.08, 1.47, 19.48], [-0.01, 8.08, 7.16], [2.7, 6.67, 8.04], [-2.69, 4.1, 8.03], [-0.0, 5.38, 9.03], [1.35, 8.09, 9.85], [-1.35, 2.69, 9.85], [2.69, 5.39, 10.88], [0.0, 9.43, 11.78], [0.0, 6.74, 11.78], [2.7, 8.09, 12.74], [4.05, 5.39, 13.7], [1.35, 5.39, 13.7], [-0.0, 8.11, 14.71], [2.7, 6.74, 15.61], [-2.7, 4.06, 15.62], [0.01, 5.42, 16.61], [1.34, 8.08, 17.47], [-1.35, 2.71, 17.48], [2.7, 5.53, 18.73], [0.01, 9.5, 19.24], [-0.03, 6.81, 19.53], [0.34, 2.98, 36.04], [2.5, 4.06, 35.01], [0.88, 4.6, 32.82], [1.96, 2.44, 32.82], [0.34, 2.98, 30.64], [2.5, 4.06, 29.67], [0.34, 2.99, 27.57], [2.49, 4.07, 26.61], [0.87, 4.61, 24.42], [1.95, 2.45, 24.41], [0.32, 2.98, 22.21], [2.48, 4.04, 21.22], [-1.82, 7.29, 36.04], [0.34, 8.37, 35.01], [-1.28, 8.92, 32.82], [-0.2, 6.76, 32.82], [-1.82, 7.3, 30.64], [0.34, 8.38, 29.67], [-1.82, 7.3, 27.57], [0.34, 8.38, 26.61], [-1.28, 8.92, 24.42], [-0.21, 6.76, 24.42], [-1.8, 7.31, 22.24], [0.35, 8.39, 21.24], [4.66, 5.14, 36.04], [-3.97, 6.21, 35.01], [-0.2, 1.36, 32.82], [-4.52, 4.6, 32.82], [4.65, 5.14, 30.64], [-3.98, 6.22, 29.67], [4.65, 5.15, 27.57], [-3.98, 6.22, 26.61], [-0.2, 1.37, 24.41], [-4.52, 4.6, 24.41], [4.65, 5.15, 22.22], [-3.96, 6.23, 21.23], [-2.9, 4.06, 36.04], [-0.74, 5.14, 35.01], [-2.36, 5.68, 32.82], [-1.28, 3.52, 32.82], [-2.9, 4.06, 30.64], [-0.74, 5.14, 29.67], [-2.9, 4.07, 27.57], [-0.74, 5.14, 26.61], [-2.36, 5.69, 24.41], [-1.28, 3.53, 24.41], [-2.9, 4.05, 22.25], [-0.75, 5.16, 21.16], [1.42, 6.21, 36.04], [-1.82, 1.9, 35.01], [1.96, 7.84, 32.82], [3.04, 5.68, 32.82], [1.42, 6.22, 30.64], [-1.82, 1.91, 29.67], [1.41, 6.22, 27.57], [-1.82, 1.91, 26.61], [1.96, 7.84, 24.42], [3.04, 5.68, 24.42], [1.41, 6.22, 22.25], [-1.85, 1.91, 21.14]], "relaxed_positions_A": [[-0.01, 2.68, 7.16], [-2.7, 6.67, 8.04], [2.7, 4.1, 8.03], [-0.0, 10.78, 9.03], [1.35, 2.69, 9.85], [-1.35, 8.08, 9.85], [-2.7, 5.39, 10.88], [0.0, 4.04, 11.78], [0.0, 1.35, 11.78], [2.7, 2.7, 12.74], [-1.35, 5.39, 13.7], [-4.05, 5.39, 13.7], [0.0, 2.71, 14.7], [-2.66, 6.74, 15.61], [2.7, 4.07, 15.63], [-0.01, 0.02, 16.54], [1.39, 2.64, 17.49], [-1.37, 8.1, 17.52], [-2.71, 5.41, 18.65], [0.01, 4.17, 19.15], [-0.03, 1.53, 19.4], [-0.01, 8.08, 7.16], [2.7, 6.67, 8.04], [-2.69, 4.1, 8.03], [-0.0, 5.38, 9.03], [1.35, 8.09, 9.85], [-1.35, 2.69, 9.85], [2.69, 5.39, 10.88], [0.0, 9.43, 11.78], [0.0, 6.74, 11.78], [2.7, 8.09, 12.74], [4.05, 5.39, 13.7], [1.35, 5.39, 13.7], [-0.0, 8.1, 14.69], [2.7, 6.74, 15.6], [-2.72, 4.07, 15.61], [0.03, 5.42, 16.56], [1.36, 8.06, 17.49], [-1.37, 2.68, 17.46], [2.71, 5.51, 18.73], [-0.02, 9.57, 19.27], [-0.03, 6.86, 19.5], [0.32, 2.96, 36.08], [2.48, 4.04, 35.05], [0.86, 4.58, 32.86], [1.94, 2.42, 32.87], [0.32, 2.96, 30.68], [2.48, 4.04, 29.72], [0.32, 2.97, 27.61], [2.48, 4.04, 26.65], [0.86, 4.59, 24.44], [1.93, 2.43, 24.44], [0.31, 2.96, 22.22], [2.48, 4.03, 21.23], [-1.83, 7.27, 36.08], [0.32, 8.35, 35.05], [-1.3, 8.89, 32.86], [-0.22, 6.74, 32.87], [-1.84, 7.28, 30.68], [0.32, 8.36, 29.72], [-1.84, 7.28, 27.61], [0.32, 8.36, 26.65], [-1.3, 8.9, 24.44], [-0.22, 6.74, 24.44], [-1.83, 7.29, 22.26], [0.33, 8.36, 21.23], [4.64, 5.11, 36.08], [-3.99, 6.19, 35.05], [-0.22, 1.34, 32.86], [-4.53, 4.58, 32.87], [4.64, 5.12, 30.68], [-3.99, 6.2, 29.72], [4.63, 5.12, 27.61], [-4.0, 6.2, 26.65], [-0.22, 1.35, 24.44], [-4.54, 4.59, 24.44], [4.63, 5.13, 22.23], [-3.99, 6.21, 21.2], [-2.91, 4.04, 36.08], [-0.75, 5.11, 35.05], [-2.37, 5.66, 32.86], [-1.3, 3.5, 32.87], [-2.91, 4.04, 30.68], [-0.76, 5.12, 29.72], [-2.92, 4.05, 27.61], [-0.76, 5.12, 26.65], [-2.38, 5.66, 24.44], [-1.29, 3.51, 24.44], [-2.92, 4.02, 22.27], [-0.77, 5.13, 21.16], [1.4, 6.19, 36.08], [-1.83, 1.88, 35.05], [1.94, 7.82, 32.86], [3.02, 5.66, 32.87], [1.4, 6.2, 30.68], [-1.84, 1.89, 29.72], [1.4, 6.2, 27.61], [-1.84, 1.89, 26.65], [1.94, 7.82, 24.44], [3.02, 5.66, 24.45], [1.39, 6.2, 22.27], [-1.86, 1.88, 21.15]], "largest_force_eV_per_A": 0.074}, "notes_on_the_results": {"warnings": ["ZrSiS has few states at its Fermi level, which its faces, strain or doping can therefore move, and it's calculated without spin–orbit coupling."]}, "run_times": ["structure search with the learned potential PET-MAD and D3 (102 atoms): 189 s on 16 vCPUs (AMD EPYC).", "r²SCAN+rVV10 relaxation of a slab in our DFT code, 7 runs (42 to 102 atoms): 27 to 428 s each on 16 vCPUs (AMD EPYC, Intel Xeon).", "r²SCAN+rVV10 single point of a slab in our DFT code, 3 runs (102 atoms): 238 to 315 s each on 60 vCPUs (AMD EPYC).", "r²SCAN+rVV10 single point of a slab in our DFT code, 4 runs (42 to 60 atoms): 176 to 315 s each on 16 vCPUs (Intel Xeon)."]}